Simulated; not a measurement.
{"formula": "YAuAl3", "space_group": "I4mm", "property": "surface energy and work function", "of": {"face": "(1 0 1)", "terminations": ["half a plane of Y, with Al at 0.94 Å beneath it as cut", "half a plane of Y, with Al at 1.02 Å beneath it as cut"]}, "method": {"name": "r²SCAN on a slab", "program": "dft", "known_error": "In our r²SCAN tests, work functions were 0.2 eV too low on average and up to 0.7 (37 faces of 16 crystals), and five elements' mean surface energies within 21% of measurement; compounds' are untested."}, "notes": ["The surface stress is rough: in our test on one face of a metal, it went from 0.8 to 1.9 N/m with the mesh and the thickness.", "The cut leaves half of one plane on each side, and a face that ends in a whole plane can have very different values.", "The cut breaks 24.2 Y–Al (3.13 to 3.57 Å), 12.1 Al–Al (2.66 to 2.96 Å), 8.1 Y–Au (3.29 Å) and 4.0 Au–Al (2.55 Å) bonds per nm², for the two new faces together.", "The slab's two sides differ, so its energy and stress are their means, and any pair of numbers is in the order of the terminations.", "The slab is bare and stoichiometric. A learned potential (PET-OMat) chose its cut and starting positions, from which r²SCAN relaxed it, with its middle held. A reconstruction may have been missed, and no other thickness was tried.", "The values leave out spin–orbit coupling."], "values": {"mean_surface_energy_J_per_m2": 1.44, "work_function_eV": [3.64, 3.46], "mean_tensile_surface_stress_averaged_over_directions_N_per_m": 0.9, "outer_atoms_move_out_from_slab_middle_A": [{"Y": -0.31}, {"Y": -0.39}]}, "structure": {"cell": {"a": 4.183, "c": 11.106}, "sites": [["Y", "2a", 0, 0, 0], ["Au", "2a", 0, 0, 0.371], ["Al", "2a", 0, 0, 0.5913], ["Al", "4b", 0, 0.5, 0.24]], "relaxed_in": "r²SCAN", "starting_structure": "a calculated one, made by putting other elements into a structure from the Materials Project or the Crystallography Open Database and relaxing it with the learned potential PET-OMat", "slab": {"atoms": 40, "thickness_A": 15.7, "surface_cell": {"a": 4.18, "b": 11.87, "gamma": 90.0}}}, "ground_state": {"method": "r²SCAN", "program": "dft", "energy_above_hull_meV_per_atom": 0, "magnetic_order": "none"}, "notes_on_the_results": {"notes": ["Another cut of this face gives 1.45 J/m², as the mean of its two sides."]}, "run_times": {"this_property": ["The learned potential PET-OMat, first guess at the structure, which DFT may not use (5 atoms): 7 s on 4 vCPUs (AMD EPYC).", "The learned potential PET-OMat, screening and relaxations of candidate slabs, 3 runs (at most 112 atoms): from 25 s (1 face) to 2.3 min (12 faces) on 16 vCPUs, summing to 3.3 min.", "r²SCAN relaxation in a fixed cell, 5 runs (cell with vacuum): from 14 s (15 atoms, 81 k-points, 4 steps) to 78 s (20 atoms, 81 k-points, 5 steps) on 16 vCPUs, summing to 4.0 min.", "r²SCAN single point, 6 runs: from 25 s (10 atoms, 1,105 k-points) to 1.9 min (30 atoms, 90 k-points, cell with vacuum) on 16 vCPUs (Intel Xeon), summing to 7.0 min.", "r²SCAN single point, 4 runs: from 26 s (15 atoms, 169 k-points, cell with vacuum) to 56 s (5 atoms, 2,250 k-points) on 4 vCPUs (AMD EPYC), summing to 2.5 min.", "Together these used 4.0 vCPU-hours.", "These runs were for 5 cuts of its faces together."]}}